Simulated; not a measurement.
{"formula": "Ho3Co2Ge4", "space_group": "C2/m", "property": "magnetic moments under pressure", "method": {"name": "r²SCAN, from cells of slightly less and more volume with the shape and atoms relaxed, at 0 K", "program": "our DFT code", "known_error": "In our tests of r²SCAN on three strongly magnetic metals, the net moment's fall with pressure was within 12% of the measured one in two of them, but three times too small in YFe₂, and in 29 crystals whose d ln m/d ln V was 1 or more, another meta-GGA found no magnetic order in half, and typically differed by a factor of two in the rest; none of those tests used our PAW files with 4f in the core."}, "notes": ["The remaining notes are on the crystal's structure and ground state.", "Ho is calculated as trivalent, with its 4f electrons held in the core, so their moment and levels are left out. Its PAW file is pslibrary's, regenerated with an added f projector that was set by agreement with VASP.", "r²SCAN puts the magnetic metals Cr, Fe and Co too low in energy beside many of their compounds, so one that has been made can seem unstable, most of all where that element is among its competing phases.", "r²SCAN can give a metal moments that are too large, or that the real one lacks, and can choose the wrong order."], "structure": {"cell": {"a": 10.53, "b": 4.14, "c": 7.989, "beta": 107.95}, "sites": [["Ho", "2a", 0, 0, 0], ["Ho", "4i", 0.3742, 0, 0.3088], ["Co", "4i", 0.3113, 0, 0.6332], ["Ge", "4i", 0.0957, 0, 0.4], ["Ge", "4i", 0.2906, 0, 0.9213]], "relaxed_in": "r²SCAN", "starting_structure": "a calculated one from the Materials Project"}, "values": {"log_moment_slope_with_log_volume": 2.07, "hydrostatic_bulk_modulus_GPa": 101}, "ground_state": {"method": "r²SCAN", "program": "our DFT code", "energy_above_hull_meV_per_atom": 8, "magnetic_order_without_4f_moments": "antiferromagnetic"}, "notes_on_the_results": {"notes": ["With 2% less and more volume (steps of 0.02 in ln V), and the shape and atoms relaxed, in the same magnetic order, the pressure changes by +2.12 and −1.93 GPa, which is a bulk modulus of 101 GPa. Each 1% of volume changes a by 0.40%, b by 0.27% and c by 0.34%, and the angles too.", "The integral of the spin density's size, which is 0.34 μB per atom, changes by −4.23% when squeezed and by +4.03% when stretched, so d ln m/d ln V is 2.07."]}, "run_times": {"this_property": ["Our DFT code, r²SCAN relaxation in a fixed cell, 9 runs (18 atoms, 315 k-points, spin-polarised): from 1.9 min (2 steps) to 3.6 min (4 steps) on 16 vCPUs, summing to 25 min."]}}